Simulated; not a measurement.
{"formula": "Mg2Pt3Sb", "space_group": "R-3m", "property": "electric field gradients and quadrupole couplings", "method": {"name": "r²SCAN", "program": "dft", "known_error": "These runs use's own PAW data, which differ from the ground state's."}, "notes": ["The gradients are for atoms at rest. Vzz is the tensor's principal value of largest size. A coupling is the size of eQVzz/h, for the isotope's tabulated quadrupole moment Q (Stone, IAEA, INDC(NDS)-0833, 2021).", "Spin–orbit coupling is left out, which can move the gradients at and beside Pt and Sb. In our tests it moved some heavy elements' by next to nothing, and Bi's in Bi₂Se₃ by over half.", "We haven't compared a gradient at Pt with measurement, so the known error doesn't cover it."], "caution": "Some of these results are doubtful; see the notes after them.", "values": {"sites": {"Mg": {"Vzz_1e21_V_per_m2": -0.93, "asymmetry": 0.0, "isotope": "25Mg", "quadrupole_coupling_size_MHz": 4.49, "highest_NQR_line_MHz": 1.35}, "Pt": {"Vzz_1e21_V_per_m2": -18.6, "asymmetry": 0.91, "Vzz_axis": "at 64° to its shortest bond (to Sb)"}, "Sb": {"Vzz_1e21_V_per_m2": -6.15, "asymmetry": 0.0, "isotope": "121Sb", "quadrupole_coupling_size_MHz": 80.7, "highest_NQR_line_MHz": 24.2}}}, "structure": {"cell": {"a": 5.516, "c": 12.39}, "sites": [["Mg", "6c", 0, 0, 0.3749], ["Pt", "9d", 0.5, 0, 0.5], ["Sb", "3a", 0, 0, 0]], "relaxed_in": "r²SCAN", "starting_structure": "a guess, made by putting other elements into a structure that a learned potential had relaxed, and scaling its cell"}, "ground_state": {"method": "r²SCAN", "program": "dft", "energy_above_hull_meV_per_atom": 180, "magnetic_order": "none"}, "notes_on_the_results": {"notes": ["By Löwdin's projections in the DFT code, Pt's d orbitals hold 9.21 electrons, and dxy + dx²−y² − (dxz + dyz)/2 − dz² is +0.06, with z along the axis of Vzz. These counts move charge from anions to cations, so they compare only between sites with like neighbours, and to about 0.03 electron. A positive imbalance makes Vzz more positive, but uneven p orbitals, which aren't counted, often outweigh it.", "The gradient at Pt is what is left of large parts that cancel.", "At Mg and Sb, a coarser mesh of k-points may change the gradient by up to a quarter, or by 0.04 × 10²¹ V/m² where it is small.", "Where the asymmetry is near 1, Vzz's sign and axis say little."]}, "run_times": {"this_property": ["r²SCAN single point with electric field gradients (6 atoms, 16×16×16 k-mesh): 68 s on 4 vCPUs (Intel Xeon).", "r²SCAN single point with electric field gradients on a coarser k-mesh as a check (6 atoms, 12×12×12 k-mesh): 61 s on 4 vCPUs (Intel Xeon).", "r²SCAN single point (6 atoms, 1,024 k-points): 17 s on 4 vCPUs (AMD EPYC).", "Together these used 9.7 vCPU-minutes."]}}